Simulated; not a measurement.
{"material": "amorphous SiO₂/largely crystalline HfO₂ with an oxide layer of 75% Mo and 25% Ba", "family": "dipole layers between amorphous silica and largely crystalline hafnia", "design": {"dopant": "Mo", "codopant": "Ba", "share": 25}, "added_cations_1e14_per_cm2": {"Ba": 1.81, "Mo": 5.44}, "method": "Learned potentials made this structure. NEP89 quenched the two films, and PET-MAD relaxed them, and then, with every mass set to 25 u, melted the middle of the stack at 5000 K, held it at 3200 K for 4.5 ps, cooled it to 1400 K in 9 ps and then to 100 K, and relaxed it. r²SCAN at 500 eV (PAW, Γ point, dipole correction) then relaxed it for up to 12 steps, towards 0.12 eV/Å. Atoms tagged 0 stayed where the potentials put them, and those tagged 2 moved as one body. The undoped stacks' and crystalline oxides' values were calculated beforehand in the DFT code, with the same PAW files. A threshold shift is the vacuum step of a blank, which is the same stack with a layer of HfO₂, less this stack's.", "check_against_measurements": "This method missed its check: for six elements, differences between mean shifts were 0.32 V off, where 0.25 was allowed and predicting no change gives 0.44. That supports a large change's direction, and not its size. The other quantities are unchecked. No measured shift was compared for Ba. No measured shift was compared for Mo.", "limits": "There is no silicon channel, gate metal or fixed charge, and the layer was put at the interface by hand. The potentials have no explicit long-range electrostatics. PET-MAD's energies favour large dipoles more than r²SCAN's do, so it probably exaggerates differences between layers. The slab's free faces can set its gap. The melt's height is fixed by an assumed volume for each oxide, which the added thickness mostly repeats.", "note": "This is one small glass. Its step scatters from glass to glass by 0.6 to 1.2 V, depending on the layer, so only the mean of many is a prediction. A state's shares are as the DFT code divides it among the atoms, and another division would give other shares.", "zero_of_the_shifts": "The blank only adds HfO₂ to HfO₂, which should shift nothing, yet its vacuum step lies 0.26 ± 0.05 V from that of the stack with no layer, for an unknown cause. So the zero of these shifts is unsure by about that much, and those from the blank were mostly more negative than the measured ones.", "threshold_shift_of_all_cells_V": {"mean": -0.727, "standard_error": 0.089, "cells": 125, "mean_from_the_stack_with_no_layer": -0.458}, "r2SCAN": {"vacuum_step_hafnia_less_silica_eV": -0.656, "slab_gap_eV": 2.354, "highest_filled_state_shares": {"O": 0.95, "Si": 0.0, "Hf": 0.05, "Mo": 0.0, "Ba": 0.0}, "lowest_empty_state_shares": {"O": 0.41, "Si": 0.01, "Hf": 0.01, "Mo": 0.57, "Ba": 0.0}, "threshold_shift_V": -0.989, "largest_force_left_eV_per_angstrom": 0.389, "dopants": {"Ba": {"effective_coordination_number": 6.42, "oxygen_bond_angstrom": 2.743, "share_of_its_oxygens_on_Si": 0.31, "share_of_its_oxygens_on_Hf": 0.12}, "Mo": {"effective_coordination_number": 3.92, "oxygen_bond_angstrom": 1.781, "share_of_its_oxygens_on_Si": 0.04, "share_of_its_oxygens_on_Hf": 0.43}}, "Si_O_Si_bridges": 48, "oxygens_on_one_Si": 1, "O_O_bonds": 0}, "structure_from_the_learned_potentials": {"cell_angstrom": [10.5, 10.5, 30.0], "elements": "O Si Si O O Si Si O O Si O O Si O O O O O Si O O O O O O O O O Si O O Si O O O Si Si O O O Si O O O Si O O Si O O Si Si Si O Si O O O O Si O O Si Si Si O Si Si O O O O O O Hf O Hf Hf O O O O Hf Hf O Hf O O O O O O Hf Hf O O Hf Hf O O Hf O O Hf Hf O O O O Hf Hf O O Hf O O Hf O O O O O Hf O O Hf O Hf O Hf O O O O Hf O O O Hf O O O O Hf O O O O O O O O Mo Ba O O O Mo Mo Mo O O Mo O O O Mo O O O O Ba", "tags": "0111010000010110100011110101010100000000111101111010001110010101110110011122112221212211122212112211221222211112112111221212121112222212112211211111111111111111111111111111", "positions_angstrom": [[0.079, 10.281, 7.42], [7.449, 2.794, 11.34], [6.949, 5.54, 10.476], [1.189, 3.578, 9.566], [1.404, 2.57, 7.216], [6.425, 3.192, 8.785], [5.028, 10.358, 6.784], [2.867, 2.865, 5.106], [10.083, 4.404, 7.439], [9.795, 4.608, 5.828], [2.537, 8.238, 8.188], [7.525, 2.482, 9.743], [1.362, 2.436, 5.594], [8.926, 8.442, 11.437], [4.478, 0.396, 10.736], [9.0, 10.304, 5.26], [7.696, 6.855, 9.914], [5.268, 10.115, 8.363], [1.043, 3.939, 8.015], [8.203, 4.44, 5.477], [8.641, 9.141, 8.889], [5.652, 6.117, 11.302], [0.682, 2.235, 11.694], [0.623, 8.901, 9.938], [4.459, 1.349, 6.48], [0.001, 10.291, 12.1], [0.972, 0.906, 5.204], [4.413, 8.23, 10.097], [0.024, 10.211, 5.782], [1.449, 4.769, 11.863], [4.045, 9.175, 6.251], [4.609, 2.024, 10.759], [6.815, 3.069, 7.26], [0.403, 8.743, 5.261], [2.076, 5.134, 7.621], [9.358, 0.05, 8.472], [3.682, 5.298, 7.843], [0.218, 3.483, 5.067], [10.279, 6.094, 5.378], [7.656, 1.917, 5.141], [4.306, 6.692, 10.575], [0.777, 7.539, 12.188], [7.675, 4.435, 11.448], [3.233, 2.808, 11.231], [0.621, 7.326, 6.001], [3.916, 5.612, 9.426], [5.861, 2.486, 11.753], [5.17, 9.661, 9.911], [6.641, 9.337, 10.516], [2.228, 7.192, 5.79], [0.002, 8.787, 11.463], [4.264, 2.882, 5.952], [7.805, 0.562, 6.006], [8.265, 0.832, 7.551], [10.001, 1.182, 11.382], [5.01, 2.526, 9.269], [6.448, 4.771, 9.15], [6.435, 10.212, 6.001], [4.238, 3.925, 7.209], [1.605, 6.342, 11.449], [4.31, 6.599, 7.089], [1.275, 6.482, 9.859], [3.308, 7.849, 6.799], [1.667, 3.341, 11.083], [1.133, 7.778, 8.863], [9.803, 0.885, 9.79], [7.058, 3.302, 5.689], [7.944, 8.442, 10.162], [3.188, 6.618, 11.746], [5.545, 3.432, 5.072], [0.199, 7.421, 7.585], [8.604, 1.84, 11.979], [9.664, 7.245, 21.244], [1.612, 0.304, 17.704], [4.185, 3.754, 23.407], [0.303, 3.757, 24.881], [5.738, 9.058, 20.773], [3.113, 7.222, 19.494], [5.6, 5.509, 22.924], [3.071, 5.504, 23.119], [2.745, 0.253, 24.93], [9.714, 8.937, 19.364], [6.849, 2.003, 24.507], [0.445, 5.455, 20.738], [8.322, 5.505, 23.119], [6.85, 9.003, 24.508], [6.574, 6.329, 18.707], [9.724, 0.204, 21.287], [4.29, 5.52, 19.5], [7.994, 7.253, 24.931], [5.554, 3.757, 24.879], [5.598, 2.007, 22.922], [3.188, 3.761, 19.67], [1.6, 9.002, 24.509], [7.262, 1.864, 19.288], [3.333, 3.88, 17.572], [1.6, 5.503, 24.51], [4.186, 7.254, 23.408], [1.695, 3.84, 21.089], [4.13, 0.408, 17.287], [1.599, 2.003, 24.507], [0.304, 0.257, 24.881], [6.901, 3.602, 14.295], [9.437, 3.754, 23.407], [9.436, 7.256, 23.408], [0.303, 7.259, 24.883], [0.349, 2.008, 22.924], [9.695, 3.73, 21.25], [3.884, 2.193, 14.91], [8.334, 7.33, 19.509], [5.762, 5.602, 20.834], [3.072, 9.003, 23.119], [1.728, 0.052, 20.679], [8.514, 3.551, 19.412], [7.995, 0.253, 24.93], [0.706, 6.339, 16.559], [8.413, 0.244, 19.671], [9.774, 1.957, 19.388], [2.744, 7.251, 24.932], [3.071, 2.006, 23.118], [7.168, 9.095, 19.245], [8.321, 9.005, 23.119], [3.284, 0.46, 19.266], [2.746, 3.753, 24.933], [1.76, 5.417, 18.997], [9.435, 0.255, 23.406], [4.44, 0.321, 21.175], [5.866, 2.013, 20.8], [1.728, 7.15, 21.016], [4.185, 0.255, 23.406], [5.553, 0.258, 24.88], [0.351, 5.509, 22.925], [8.322, 2.005, 23.117], [5.553, 7.257, 24.883], [0.614, 8.871, 20.852], [0.35, 9.007, 22.923], [4.52, 2.103, 19.333], [6.954, 0.235, 21.155], [6.85, 5.503, 24.509], [5.6, 9.007, 22.924], [4.425, 7.313, 21.262], [4.499, 3.743, 21.321], [7.996, 3.753, 24.932], [0.655, 1.966, 20.816], [9.267, 0.022, 17.635], [2.041, 2.109, 19.361], [9.359, 5.496, 19.369], [6.363, 2.118, 16.463], [2.444, 4.913, 15.217], [0.68, 3.544, 16.882], [7.986, 3.86, 17.496], [1.511, 8.471, 18.84], [1.904, 4.71, 16.872], [8.086, 9.752, 15.471], [6.13, 8.052, 16.386], [3.757, 6.966, 17.43], [5.687, 5.372, 16.051], [0.375, 9.598, 17.702], [5.517, 6.668, 17.194], [7.822, 3.256, 15.758], [4.191, 9.005, 19.373], [5.609, 10.473, 14.857], [9.539, 6.512, 15.951], [8.95, 4.912, 15.404], [6.981, 7.245, 21.032], [0.315, 8.935, 16.124], [4.911, 1.182, 15.892], [8.654, 7.311, 17.279], [8.867, 1.965, 15.354], [6.952, 3.964, 20.642], [9.283, 7.505, 14.556], [4.513, 4.494, 13.826]]}, "structure_after_r2SCAN": {"cell_angstrom": [10.5, 10.5, 30.0], "elements": "O Si Si O O Si Si O O Si O O Si O O O O O Si O O O O O O O O O Si O O Si O O O Si Si O O O Si O O O Si O O Si O O Si Si Si O Si O O O O Si O O Si Si Si O Si Si O O O O O O Hf O Hf Hf O O O O Hf Hf O Hf O O O O O O Hf Hf O O Hf Hf O O Hf O O Hf Hf O O O O Hf Hf O O Hf O O Hf O O O O O Hf O O Hf O Hf O Hf O O O O Hf O O O Hf O O O O Hf O O O O O O O O Mo Ba O O O Mo Mo Mo O O Mo O O O Mo O O O O Ba", "tags": "0111010000010110100011110101010100000000111101111010001110010101110110011122112221212211122212112211221222211112112111221212121112222212112211211111111111111111111111111111", "positions_angstrom": [[0.079, 10.281, 7.42], [7.466, 2.916, 11.636], [6.995, 5.581, 10.381], [1.139, 3.578, 9.557], [1.404, 2.57, 7.216], [6.522, 3.18, 8.837], [5.028, 10.358, 6.784], [2.867, 2.865, 5.106], [10.083, 4.404, 7.439], [9.795, 4.608, 5.828], [2.537, 8.238, 8.188], [7.547, 2.578, 9.927], [1.362, 2.436, 5.594], [8.941, 8.462, 11.391], [4.458, 0.402, 10.713], [9.0, 10.304, 5.26], [7.703, 6.907, 9.802], [5.268, 10.115, 8.363], [1.043, 3.939, 8.015], [8.203, 4.44, 5.477], [8.637, 9.151, 8.853], [5.695, 6.156, 11.228], [0.717, 2.213, 11.681], [0.63, 8.902, 9.91], [4.459, 1.349, 6.48], [0.03, 10.273, 12.092], [0.972, 0.906, 5.204], [4.412, 8.246, 10.07], [0.024, 10.211, 5.782], [1.451, 4.763, 11.829], [4.045, 9.175, 6.251], [4.618, 2.03, 10.684], [6.815, 3.069, 7.26], [0.403, 8.743, 5.261], [2.076, 5.134, 7.621], [9.358, 0.05, 8.472], [3.682, 5.298, 7.843], [0.218, 3.483, 5.067], [10.279, 6.094, 5.378], [7.656, 1.917, 5.141], [4.329, 6.709, 10.54], [0.83, 7.544, 12.143], [7.774, 4.58, 11.368], [3.233, 2.826, 11.114], [0.621, 7.326, 6.001], [3.918, 5.61, 9.417], [5.785, 2.536, 11.709], [5.174, 9.675, 9.912], [6.646, 9.355, 10.514], [2.228, 7.192, 5.79], [0.027, 8.777, 11.436], [4.264, 2.882, 5.952], [7.805, 0.562, 6.006], [8.265, 0.832, 7.551], [10.028, 1.169, 11.354], [5.074, 2.489, 9.202], [6.457, 4.792, 9.084], [6.435, 10.212, 6.001], [4.238, 3.925, 7.209], [1.64, 6.328, 11.425], [4.31, 6.599, 7.089], [1.297, 6.475, 9.839], [3.308, 7.849, 6.799], [1.666, 3.338, 11.054], [1.138, 7.77, 8.856], [9.862, 0.873, 9.761], [7.058, 3.302, 5.689], [7.942, 8.467, 10.127], [3.224, 6.599, 11.718], [5.545, 3.432, 5.072], [0.199, 7.421, 7.585], [8.64, 1.74, 11.954], [9.928, 7.202, 20.603], [1.878, 0.294, 17.053], [4.435, 3.712, 22.767], [0.553, 3.714, 24.241], [6.002, 9.009, 20.146], [3.375, 7.191, 18.837], [5.851, 5.466, 22.284], [3.321, 5.461, 22.479], [2.995, 0.21, 24.29], [9.995, 8.901, 18.72], [7.099, 1.961, 23.867], [0.699, 5.423, 20.111], [8.572, 5.462, 22.479], [7.1, 8.96, 23.868], [6.883, 6.21, 18.144], [9.983, 0.165, 20.641], [4.578, 5.469, 18.79], [8.244, 7.21, 24.291], [5.804, 3.714, 24.239], [5.848, 1.964, 22.282], [3.458, 3.709, 19.029], [1.85, 8.959, 23.869], [7.528, 1.827, 18.657], [3.497, 3.793, 16.919], [1.85, 5.46, 23.87], [4.436, 7.212, 22.768], [1.955, 3.828, 20.427], [4.456, 0.34, 16.718], [1.85, 1.961, 23.867], [0.554, 0.214, 24.241], [7.315, 3.26, 13.406], [9.687, 3.712, 22.767], [9.686, 7.213, 22.768], [0.553, 7.216, 24.243], [0.599, 1.965, 22.284], [9.954, 3.68, 20.604], [4.152, 2.057, 14.334], [8.602, 7.294, 18.916], [6.02, 5.558, 20.198], [3.322, 8.96, 22.479], [1.987, 0.008, 20.047], [8.776, 3.507, 18.798], [8.245, 0.21, 24.29], [0.868, 6.328, 15.87], [8.673, 0.199, 19.031], [10.041, 1.919, 18.75], [2.994, 7.208, 24.292], [3.321, 1.963, 22.478], [7.434, 9.036, 18.624], [8.571, 8.962, 22.479], [3.553, 0.421, 18.652], [2.996, 3.711, 24.293], [2.009, 5.423, 18.324], [9.685, 0.212, 22.766], [4.694, 0.285, 20.528], [6.129, 1.976, 20.168], [1.99, 7.108, 20.356], [4.435, 0.212, 22.766], [5.803, 0.216, 24.24], [0.601, 5.466, 22.285], [8.572, 1.963, 22.477], [5.803, 7.215, 24.243], [0.883, 8.838, 20.221], [0.6, 8.965, 22.283], [4.788, 2.075, 18.694], [7.208, 0.193, 20.508], [7.1, 5.46, 23.869], [5.85, 8.965, 22.284], [4.676, 7.24, 20.603], [4.754, 3.721, 20.671], [8.246, 3.71, 24.292], [0.908, 1.925, 20.184], [9.524, -0.011, 16.997], [2.312, 2.063, 18.757], [9.623, 5.438, 18.722], [6.796, 1.801, 15.595], [2.52, 4.844, 14.646], [0.772, 3.573, 16.412], [8.216, 3.662, 16.814], [1.794, 8.447, 18.176], [2.052, 4.673, 16.324], [8.288, 9.796, 14.842], [6.442, 7.733, 15.727], [4.036, 6.868, 16.765], [6.002, 5.027, 15.619], [0.649, 9.578, 17.05], [5.784, 6.441, 16.638], [8.168, 3.159, 15.08], [4.458, 8.953, 18.74], [5.668, 10.171, 14.237], [9.686, 6.495, 15.361], [9.021, 4.92, 14.749], [7.238, 7.208, 20.427], [0.582, 8.94, 15.467], [5.174, 0.995, 15.237], [8.89, 7.271, 16.736], [9.409, 2.059, 14.807], [7.22, 3.912, 20.029], [9.339, 7.55, 14.041], [4.684, 4.475, 13.456]]}, "run_times": ["melt and quench of 2 cells with the learned potential PET-MAD, 64 runs (172 atoms): 2,215 to 5,011 s each on 4 vCPUs (AMD EPYC, Intel Xeon).", "r²SCAN relaxation, 128 runs (172 atoms): 112 to 2,247 s each on 16 vCPUs (AMD EPYC, Intel Xeon).", "HSE06 single point, 4 runs (172 atoms): 556 to 752 s each on 16 vCPUs (AMD EPYC, Intel Xeon)."]}